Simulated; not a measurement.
{"formula": "Cu2ZnO4", "space_group": "Pbcm", "property": "electric field gradients and quadrupole couplings", "method": {"name": "r²SCAN", "program": "dft", "known_error": "In our tests on 74 crystals, 83 quadrupole couplings of various elements lay typically 10% from the measured ones, and within 25% four times in five, though small ones can be far off."}, "notes": ["The gradients are for atoms at rest. Vzz is the tensor's principal value of largest size. A coupling is the size of eQVzz/h, for the isotope's tabulated quadrupole moment Q (Stone, IAEA, INDC(NDS)-0833, 2021). A site's number counts its element's sites in the structure's order.", "The remaining notes are on the crystal's structure and ground state.", "The gap of an oxide of Zn, Cd, In or tetravalent Sn in r²SCAN is often half the real one."], "caution": "Some of these results are doubtful; see the notes after them.", "structure": {"cell": {"a": 3.038, "b": 9.821, "c": 9.125}, "sites": [["Cu", "8e", 0.1563, 0.1152, 0.0691], ["Zn", "4d", 0.3636, 0.8482, 0.25], ["O", "4c", 0.5074, 0.25, 0], ["O", "4d", 0.1414, 0.2008, 0.25], ["O", "8e", 0.1344, 0.0436, 0.616]], "relaxed_in": "r²SCAN", "starting_structure": "a calculated one from the Materials Project"}, "values": {"sites": {"Cu": {"Vzz_1e21_V_per_m2": -12.9, "asymmetry": 0.08, "Vzz_axis": "at 85° to its shortest bond (to O)", "isotope": "63Cu", "quadrupole_coupling_size_MHz": 68.8, "highest_NQR_line_MHz": 34.4}, "Zn": {"Vzz_1e21_V_per_m2": -3.52, "asymmetry": 0.94, "isotope": "67Zn", "quadrupole_coupling_size_MHz": 10.4, "highest_NQR_line_MHz": 2.77}, "O1": {"Vzz_1e21_V_per_m2": -12.5, "asymmetry": 0.29, "isotope": "17O", "quadrupole_coupling_size_MHz": 7.74, "highest_NQR_line_MHz": 2.29}, "O2": {"Vzz_1e21_V_per_m2": -8.37, "asymmetry": 0.77, "isotope": "17O", "quadrupole_coupling_size_MHz": 5.18, "highest_NQR_line_MHz": 1.42}, "O3": {"Vzz_1e21_V_per_m2": -9.45, "asymmetry": 0.26, "isotope": "17O", "quadrupole_coupling_size_MHz": 5.85, "highest_NQR_line_MHz": 1.73}}}, "ground_state": {"method": "r²SCAN", "program": "dft", "energy_above_hull_meV_per_atom": 68, "magnetic_order": "none"}, "notes_on_the_results": {"notes": ["Among the atoms of Cu, Vzz lies along 4 different directions.", "By Löwdin's projections, Cu's d orbitals hold 9.15 electrons, and dxy + dx²−y² − (dxz + dyz)/2 − dz² is −0.67, with z along the axis of Vzz. These counts move charge from anions to cations, so they compare only between sites with like neighbours, and to about 0.03 electron. A positive imbalance makes Vzz more positive, but uneven p orbitals, which aren't counted, often outweigh it.", "Where the asymmetry is near 1, Vzz's sign and axis say little.", "The remaining notes are on the crystal's structure and ground state.", "The crystal lies 68 meV per atom above another structure of this formula, one from the Materials Project in space group Fd-3m."]}, "run_times": {"this_property": ["r²SCAN single point with electric field gradients (28 atoms, 144 k-points): 15 s on 16 vCPUs (AMD EPYC).", "r²SCAN single point (28 atoms, 144 k-points): 19 s on 16 vCPUs (AMD EPYC).", "Together these used 9.1 vCPU-minutes."]}}